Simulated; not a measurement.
{"formula": "K2Ti6O13", "space_group": "C2/m", "property": "relaxed structure and ground state", "method": {"name": "LAK", "program": "VASP 6.6.1", "in_general": "The crystal is relaxed with density functional theory in VASP, a plane-wave PAW code, using LAK, a meta-GGA functional, with spin. DFT starts from a learned potential's guess (PET-MAD or PET-OMat) where that lies near the starting structure, and from the starting structure too where the guess goes far. A few collinear magnetic orders are tried wherever a moment survives, and the relaxation keeps the starting symmetry unless such an order lowers it. All this is at 0 K, for perfectly ordered crystals, without zero-point energy, spin–orbit coupling, a Hubbard U or long-range dispersion forces. VASP gives the energies, forces and stresses, and our own optimiser moves the atoms and the cell, with the stress corrected for the finite cutoff."}, "structure": {"cell": {"a": 15.706, "b": 3.793, "c": 9.22, "beta": 99.92}, "sites": [["K", "4i", 0.4555, 0, 0.2495], ["Ti", "4i", 0.1144, 0, 0.0953], ["Ti", "4i", 0.1701, 0, 0.4374], ["Ti", "4i", 0.2305, 0, 0.7761], ["O", "2a", 0, 0, 0], ["O", "4i", 0.0778, 0, 0.2898], ["O", "4i", 0.1335, 0, 0.6145], ["O", "4i", 0.1649, 0, 0.9131], ["O", "4i", 0.2396, 0, 0.2399], ["O", "4i", 0.2962, 0, 0.572], ["O", "4i", 0.357, 0, 0.8876]], "relaxed_in": "LAK", "starting_structure": "a measured one from the Crystallography Open Database", "before_relaxation": {"space_group": "C2/m", "cell": {"a": 15.582, "b": 3.82, "c": 9.112, "beta": 99.76}, "sites": [["K", "4i", 0.454, 0, 0.2474], ["Ti", "4i", 0.1142, 0, 0.098], ["Ti", "4i", 0.1716, 0, 0.4386], ["Ti", "4i", 0.2325, 0, 0.7762], ["O", "2a", 0, 0, 0], ["O", "4i", 0.0764, 0, 0.291], ["O", "4i", 0.133, 0, 0.616], ["O", "4i", 0.1677, 0, 0.917], ["O", "4i", 0.237, 0, 0.237], ["O", "4i", 0.2964, 0, 0.572], ["O", "4i", 0.3591, 0, 0.891]]}}, "values": {"volume_Å3_per_atom": 12.88, "density_g_per_cm3": 3.52, "formation_energy_eV_per_atom": -3.236, "band_gap_eV": 3.36, "least_direct_gap_eV": 3.41, "magnetic_order": "none"}, "measured": ["Measured at an unlisted temperature: a = 15.582 Å, b = 3.820 Å, c = 9.112 Å and β = 99.76° (Cid-Dresdner and Buerger, Zeitschrift für Kristallographie 117, 411, 1962; COD 9008090). The relaxed volume is 1.2% larger. In the measured cell, the relaxed fractional coordinates put every atom within 0.06 Å of its measured place."], "notes_on_the_results": {"notes": ["Relaxed K₂Ti₆O₁₃: space group C2/m, 21 atoms in the primitive cell, 12.88 Å³ per atom, 3.52 g/cm³", "Neighbours: K has 8 O at 2.68 to 3.15 Å [3 more O at 3.38 to 3.43 Å]. Ti1, Ti2 and Ti3 have 6 O at 1.76 to 2.30 Å [TiO₆ octahedron, uneven bonds, angles 77 to 110°]. O1 has 2 Ti at 1.86 Å (180° apart) and 4 K at 3.15 Å. O2 and O3 have 2 Ti at 1.81 to 1.98 Å (111° apart) and 2 K at 2.68 to 2.78 Å. O4 has 2 Ti at 1.76 and 1.98 Å (168° apart) and 2 K at 2.91 Å. O5 and O6 have 4 Ti at 1.97 to 2.30 Å. O7 has 3 Ti (2 at 1.95 and 1 at 2.07 Å). The shortest Ti–Ti distance is 3.10 Å, K–Ti 3.46 Å and K–K 3.79 Å.", "Formation energy: −3.236 eV per atom, from bcc K (space group Im-3m), ω-Ti (space group P6/mmm, ferrimagnetic in LAK, unlike the real metal; LAK puts this form 16 meV per atom lower than hcp Ti) and O₂ molecules.", "Magnetism: no moments survive from a start with parallel spins.", "Band gap (LAK): 3.36 eV, indirect, from the zone-boundary point k = (0.5, 0.5, −0.5) to a point near k = (1, 0.22, 0). The least direct gap is 3.41 eV, at the zone-boundary point k = (0.5, 0.5, 0). Here k is in the reciprocal axes of the conventional cell."]}, "run_times": {"this_calculation": ["VASP, LAK single point (21 atoms, 25 k-points, spin-polarised, light settings): 7.1 min on 4 vCPUs (AMD EPYC).", "VASP, LAK single point (21 atoms, 80 k-points): 4.7 min on 16 vCPUs (AMD EPYC).", "The learned potential PET-OMat, finite-difference Hessian to precondition DFT's relaxation (21 atoms): 10 s on 4 vCPUs (Intel Xeon).", "VASP, LAK relaxation (21 atoms, 25 k-points, 4 steps): 3.9 min on 16 vCPUs (AMD EPYC).", "VASP, LAK single point with band energies (21 atoms, 36 k-points, bands at 143 k-points): 16 min on 16 vCPUs (AMD EPYC).", "Together these used 7.1 vCPU-hours."]}}